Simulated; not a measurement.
{"formula": "CaBeAsF", "space_group": "P4/nmm", "property": "spin–orbit splittings at the band edges", "method": {"name": "r²SCAN with spin–orbit coupling", "program": "dft", "known_error": "In our tests on 11 semiconductors with no atom heavier than tellurium, r²SCAN's split-off energies were typically 5% under the measured ones (in Carrier and Wei, arXiv:cond-mat/0403409), while its gaps are usually too narrow, and its spin splittings have had only one test against measurement (Sakano et al., arXiv:1205.3005)."}, "notes": ["The bands, and so the gap, were made self-consistent with spin–orbit coupling, with no atom moved.", "The crystal has an inversion, which with time reversal keeps every level twofold, so no band's spins are split.", "The remaining notes are on the crystal's structure and ground state.", "The gap in r²SCAN is typically 20 to 30% too narrow, by our tests."], "values": {"r²SCAN_gap_without_the_coupling_eV": 1.57, "r²SCAN_gap_with_the_coupling_eV": 1.47, "valence_top_at": "Γ", "conduction_bottom_at": "Γ", "valence_spin_splitting_meV": 0, "valence_spin_splitting_coefficient_α_eV_Å": 0, "conduction_spin_splitting_meV": 0, "conduction_spin_splitting_coefficient_α_eV_Å": 0}, "structure": {"origin_choice": 2, "cell": {"a": 3.793, "c": 8.626}, "sites": [["Ca", "2c", 0.25, 0.25, 0.3457], ["Be", "2a", 0.75, 0.25, 0], ["As", "2c", 0.25, 0.25, 0.8436], ["F", "2b", 0.75, 0.25, 0.5]], "relaxed_in": "r²SCAN", "starting_structure": "a calculated one, made by putting other elements into a structure from the Materials Project or the Crystallography Open Database and relaxing it with the learned potential PET-OMat"}, "ground_state": {"method": "r²SCAN", "program": "dft", "energy_above_hull_meV_per_atom": 0, "magnetic_order": "none"}, "notes_on_the_results": {"notes": ["Without the coupling, neither edge is a threefold level that lies clear of the other bands, so no split-off energy is given."]}, "run_times": {"this_property": ["r²SCAN+SOC single point with band energies (8 atoms, 72 k-points, with a search for the band edges over many further k-points): 8 s on 16 vCPUs (AMD EPYC)."]}}